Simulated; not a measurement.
{"formula": "Ba7H12Br2", "space_group": "P-6", "property": "relaxed structure and formation energy", "method": {"name": "r²SCAN", "program": "dft", "known_error": "On compounds other than oxides and halides in our tests, it missed measured formation enthalpies by 0.06 eV per atom and volumes by 1.6% on average. Its competing phases and elements may have used any of our builds. Put on one zero, their energies agreed within 0.13 meV per atom in nine of ten, but about one magnetic run in fifty ended in another state."}, "notes": ["A learned potential took the relaxation's first steps, and DFT finished it. No distortion of lower symmetry was looked for, except any that an order of spins or orbitals brings, so the crystal may be unstable against one.", "The hull is built from a list of measured and predicted phases of these elements, in the same method. Most of those were relaxed by a learned potential and then loosely by DFT, which in a few left the potential's cell as it was.", "The formation energy leaves out zero-point energy, which matters with so much hydrogen.", "A label such as Ba1 counts that element's sites, in the structure's order.", "The formation energy is relative to bcc Ba, H₂ molecules and solid Br₂.", "Our list of phases has no other structure of this formula, so none was compared.", "The gap in r²SCAN is typically 20 to 30% too narrow, by our tests."], "structure": {"cell": {"a": 10.719, "c": 4.301}, "sites": [["Ba", "1a", 0, 0, 0], ["Ba", "3j", 0.4082, 0.1022, 0], ["Ba", "3k", 0.1117, 0.7161, 0.5], ["H", "3j", 0.1234, 0.2756, 0], ["H", "3j", 0.425, 0.363, 0], ["H", "3k", 0.0514, 0.4399, 0.5], ["H", "3k", 0.2138, 0.1047, 0.5], ["Br", "1c", "1/3", "2/3", 0], ["Br", "1f", "2/3", "1/3", 0.5]], "relaxed_in": "r²SCAN", "before_relaxation": {"source": "a calculated one from the Alexandria database", "space_group": "P-6", "cell": {"a": 10.727, "c": 4.304}, "sites": [["Ba", "1a", 0, 0, 0], ["Ba", "3j", 0.408, 0.1019, 0], ["Ba", "3k", 0.1109, 0.7157, 0.5], ["H", "3j", 0.1238, 0.2755, 0], ["H", "3j", 0.4253, 0.3626, 0], ["H", "3k", 0.052, 0.4396, 0.5], ["H", "3k", 0.2137, 0.1042, 0.5], ["Br", "1c", "1/3", "2/3", 0], ["Br", "1f", "2/3", "1/3", 0.5]]}}, "values": {"formation_energy_eV_per_atom": -0.942, "energy_above_hull_meV_per_atom": 0, "cohesive_energy_eV_per_atom": 3.08, "band_gap_eV": 3.79, "gap_is_direct": false, "least_direct_gap_eV": 3.81, "density_g_per_cm3": 4.4, "volume_Å3_per_atom": 20.38, "magnetic_order": "none", "dimensions_of_bonding": 3, "is_polar": false, "nearest_neighbours_Å": {"Ba–H": 2.56, "Ba–Br": 3.4}, "neighbours": {"Ba1": "9 H (3 at 2.56 and 6 at 2.93 Å) [BaH₉ tricapped trigonal prism]", "Ba2": "7 H at 2.60 to 3.00 Å and 2 Br at 3.40 Å (Br–Ba–Br 78°)", "Ba3": "7 H at 2.65 to 2.82 Å and 2 Br at 3.44 Å (Br–Ba–Br 77°)", "H1": "4 Ba (1 at 2.56, 1 at 2.60 and 2 at 2.65 Å)", "H2": "4 Ba (1 at 2.69, 1 at 2.71 and 2 at 2.75 Å)", "H3": "4 Ba (2 at 2.65, 1 at 2.70 and 1 at 2.76 Å)", "H4": "5 Ba (1 at 2.82, 2 at 2.93 and 2 at 3.00 Å)", "Br1": "6 Ba at 3.44 Å", "Br2": "6 Ba at 3.40 Å"}, "shortest_distances_of_other_pairs_Å": {"Ba–Ba": 3.94}, "lowest_mixture_of_other_formulas": [{"formula": "Ba2H3Br", "space_group": "P-3m1", "share_of_atoms": 0.571, "formation_energy_eV_per_atom": -1.163}, {"formula": "BaH2", "space_group": "Pnma", "share_of_atoms": 0.429, "formation_energy_eV_per_atom": -0.637, "structure_is_from": "the Materials Project"}], "energy_above_that_mixture_meV_per_atom": -4}, "notes_on_the_results": {"notes": ["Through its 9 H, Ba1 shares faces with 5 Ba, edges with 6 Ba, and corners with 6 Ba. Through its 7 H and 2 Br, Ba2 shares faces with 5 Ba, edges with 6 Ba, and corners with 6 Ba. Through its 7 H and 2 Br, Ba3 shares faces with 4 Ba, edges with 8 Ba, and corners with 4 Ba.", "The relaxed crystal is itself among the listed phases, one built by analogy with a form of Sr₇H₁₂Br₂.", "No moments survive from a start with parallel spins.", "The band gap is indirect, from Γ to M. The least direct gap lies at M."]}, "run_times": {"relaxation_and_ground_state": ["The learned potential PET-MAD, first guess at the structure, which DFT may not use (21 atoms): 12 s on 4 vCPUs (Intel Xeon).", "r²SCAN single point (21 atoms, 54 k-points, spin-polarised): 12 s on 4 vCPUs (AMD EPYC).", "r²SCAN single point (21 atoms, 144 k-points): 9 s on 16 vCPUs (Intel Xeon).", "r²SCAN relaxation (21 atoms, 54 k-points, 5 steps): 8 s on 16 vCPUs (Intel Xeon).", "r²SCAN single point with band energies, 2 runs (21 atoms, 54 k-points): 7 s (bands at 22 k-points) and 11 s (bands at 36 k-points) on 16 vCPUs.", "Together these used 11 vCPU-minutes."]}}